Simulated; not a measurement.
{"formula": "La8Ru3Ir", "space_group": "Cm", "property": "orbital make-up of the electronic states", "method": {"name": "r²SCAN, with Löwdin's projections of the states", "program": "our DFT code", "known_error": "In our tests on 61 crystals, our DFT code and VASP agreed within 0.05 eV on a centre and 1 point on a share nine times in ten, but another choice of orbitals often changes a share by 10 to 60% of itself, and typically moves a centre by 0.1 eV, or by 0.3 for an early metal's d and 0.7 for a metal's p."}, "notes": ["Our DFT code projects the states on free atoms' orbitals, made orthogonal by Löwdin's method, and our own script averages over energy, so counts and shares are approximate.", "A shell's centre is the mean energy of the middle 80% of its filled states, over all its element's atoms, and its marks are the means around their 10% and 90% points. Its count includes its share of the bonds, so a formally empty shell has one too.", "Energies are from the Fermi level, and states are counted down to −12 eV, or −17 for La 5d. A shell may have gaps between its marks, so its centre is a mean and needn't be a level. Weight in a distant band can pull a mark far out, and the centre too.", "Densities of states are of both spins, and are converged to about 5%, except beside narrow peaks and in dips. Those at the Fermi level are averaged over about 0.1 eV, so beside a steep edge they take in its tail.", "The rest of the states lies in shells that aren't named, such as most elements' outer s, or in no orbital, as between the atoms. Most metals' empty p shells aren't projected on, so their neighbours' counts and shares take in part of that weight.", "The d shell of La is wide enough to take in part of the neighbours' states, so its weight in the filled states and at the Fermi level can be too high.", "The f shell of La is empty in the free atom, so its count is mixed in from other states, and its weight in the filled states and at the Fermi level depends much on the projection.", "These states are calculated without spin–orbit coupling, which would split Ir 5d."], "structure": {"cell": {"a": 17.304, "b": 5.651, "c": 9.196, "beta": 108.26}, "sites": [["La", "2a", 0, 0, 0], ["La", "2a", 0.0977, 0, 0.6662], ["La", "2a", 0.2064, 0, 0.355], ["La", "2a", 0.3081, 0, 0.005], ["La", "2a", 0.428, 0, 0.676], ["La", "2a", 0.5345, 0, 0.3202], ["La", "2a", 0.774, 0, 0.6951], ["La", "2a", 0.8828, 0, 0.3424], ["Ru", "2a", 0.0549, 0, 0.3038], ["Ru", "2a", 0.2571, 0, 0.7226], ["Ru", "2a", 0.953, 0, 0.7141], ["Ir", "2a", 0.3642, 0, 0.323]], "relaxed_in": "r²SCAN", "starting_structure": "a calculated one from the Alexandria database"}, "values": {"filled_shells": {"La 5d": {"electrons_per_atom": 2.0, "centre_eV": -1.89, "lower_mark_eV": -3.3, "upper_mark_eV": -0.3}, "La 4f": {"electrons_per_atom": 0.2, "centre_eV": -1.96, "lower_mark_eV": -2.9, "upper_mark_eV": -0.5}, "Ru 4d": {"electrons_per_atom": 7.4, "centre_eV": -2.37, "lower_mark_eV": -3.0, "upper_mark_eV": -1.6}, "Ir 5d": {"electrons_per_atom": 8.0, "centre_eV": -2.87, "lower_mark_eV": -3.4, "upper_mark_eV": -2.0}}, "states_at_the_fermi_level_per_eV_per_atom": 0.71, "mean_states_per_eV_per_atom_in_ranges_from_the_fermi_level": {"−1.5 to 0 eV": 0.71, "−0.3 to 0 eV": 0.68, "0 to 0.3 eV": 0.69, "0 to 1.5 eV": 1.23}, "shares_at_the_fermi_level_percent": {"La 5d": 68, "Ru 4d": 5, "La 4f": 5, "Ir 5d": 1, "the rest": 20}, "states_at_the_fermi_level_per_eV_per_atom_of_its_element": {"La 5d": 0.73, "La 4f": 0.054, "Ru 4d": 0.15, "Ir 5d": 0.11}}, "ground_state": {"method": "r²SCAN", "program": "our DFT code", "energy_above_hull_meV_per_atom": 87, "magnetic_order": "none"}, "notes_on_the_results": {"notes": ["Within 1.5 eV of the Fermi level the density of states, per eV and atom and averaged over about 0.1 eV, is highest (1.74) at the upper end of that range. Within 1.5 eV of the Fermi level it is lowest (0.49) at the lower end of that range."]}, "run_times": {"this_property": ["Our DFT code, r²SCAN single point with density of states (12 atoms, 196 k-points, 1,152-point k-mesh for the density of states): 7.4 min on 16 vCPUs (Intel Xeon)."]}}